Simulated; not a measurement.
{"formula": "Sm2InGe2", "space_group": "P4/mbm", "property": "optical response and colour of a metal", "method": {"name": "r²SCAN", "program": "our DFT code", "known_error": "In our tests on 21 metals, its reflectance near 633 nm missed the measured one by 4 percentage points in the median, but by 19 to 28 in copper, TiN and AuAl₂, and in an earlier test by 38 in VN."}, "notes": ["The spectrum is that of independent particles, without local fields or spin–orbit coupling. The free electrons' damping isn't calculated, but taken as 0.1 eV. The transitions between bands are smeared by 0.1 eV, and their lifetimes, which would smooth peaks and dips, are left out.", "A reflectance is a flat surface's at normal incidence, and the colour is that of its mirror reflection in daylight. They and ε are means over polarisations. The film is free-standing and has that mean ε, and the sunlight is AM1.5G. The sphere is far smaller than the wavelength, and a value for a range is a mean over photon energy.", "The 4f electrons of Sm are held in the core, so every transition from or to them is missing.", "The lowest plasmon is taken as the first energy at which ε₁ rises through zero with an ε₂ under 2, or under 5 if that zero is sharp. The strongest peak of energy loss can lie far higher. Over 8 eV ε₁ often grazes zero, so the plasmon can be many eV wide, and another zero could have counted. Its energy hasn't been tested against measurement.", "The remaining notes are on the crystal's structure and ground state.", "Sm is calculated as trivalent, with its 4f electrons held in the core, so their moment and levels are left out. Its PAW file is pslibrary's, regenerated with an added f projector that was set by agreement with VASP."], "values": {"unscreened_plasma_energy_of_free_electrons_eV": 3.47, "least_unscreened_plasma_energy_over_polarisations_eV": 3.18, "polarisation_of_plasmon_and_onset": "along c", "lowest_plasmon_eV": 14.33, "interband_onset_eV": null, "reflectance_percent": {"450 nm": 53, "550 nm": 52, "633 nm": 57, "650 nm": 57}, "permittivity_at_633_nm": {"ε1": 3.5, "ε2": 26}, "interband_ε2": {"0.5 eV": 30, "0.75 eV": 23, "1 eV": 26, "1.25 eV": 28, "1.5 eV": 24, "2 eV": 25, "3 eV": 19, "5 eV": 8.0}, "colour_CIELAB": {"L*": 78, "a*": 3, "b*": 0, "C*": 3}, "sunlight_absorbed_by_an_opaque_piece_percent": 45, "daylight_through_a_10_nm_film_percent": 20, "width_of_hyperbolic_range_eV": 0.0, "absorption_of_a_small_sphere_in_water_um2_per_um3": {"400 to 700 nm": 12, "700 to 1350 nm": 4.3}, "mean_interband_ε2_from_800_to_2500_nm": 26}, "structure": {"cell": {"a": 7.458, "c": 4.288}, "sites": [["Sm", "4g", 0.1795, 0.6795, 0], ["In", "2b", 0, 0, 0.5], ["Ge", "4h", 0.3811, 0.8811, 0.5]], "relaxed_in": "r²SCAN", "starting_structure": "a measured one from the Crystallography Open Database"}, "ground_state": {"method": "r²SCAN", "program": "our DFT code", "energy_above_hull_meV_per_atom": 0, "magnetic_order_without_4f_moments": "none"}, "notes_on_the_results": {"notes": ["The free electrons' plasma energy is 3.47 eV (3.2 across c and 4.0 along c). The plasmon is given for light polarised along c, where the crystal conducts best. That polarisation's ε₁ first rises through zero at 0.95 eV, but with an ε₂ of 16 that is too damped to count as a plasmon. The lowest zero that is sharp, or has little loss, is the plasmon at 14.33 eV.", "Up to 8 eV, the mean ε₂ of the transitions between bands has a local peak of 28 at 1.2 eV. For light polarised along c, the ε₂ of the transitions between bands is already over 1 at 0.3 eV, the lowest energy that is looked at, so no onset is given. A clear window, in which it stays under 1 just above the plasmon, is looked for only where the plasmon lies under 5 eV.", "At 633 nm, by axis, ε is 7.0 + 29i across c and −3.6 + 20i along c.", "The absorption of a small sphere of it in water has no strong, clear peak between 0.5 and 5 eV, but rises to 67 μm² per μm³ by 5 eV. The sphere's plasmon needs ε₁ near −3.5 and a small ε₂.", "From 2.97 eV to 4.50 eV, ε₁ is negative for one polarisation and positive for another, and that is the widest of several such stretches. But to count as hyperbolic it has to be larger in size than ε₂ in both, and no such range is 0.05 eV wide. Within that stretch it comes nearest at 3.62 eV, where ε is −6.9 + 16i across c and 4.3 + 9.8i along c."]}, "run_times": {"this_property": ["Our DFT code, r²SCAN single point with independent-particle optics (10 atoms, 224 k-points, 87 empty bands): 22 min on 4 vCPUs (AMD EPYC)."]}}